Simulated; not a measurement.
{"formula": "CaZrSi6O15·2H2O", "space_group": "C2/m", "property": "refractive index and optical absorption", "method": {"name": "r²SCAN by independent particles, moved to HSE06's gap, without excitons, local fields, phonons or spin–orbit coupling", "program": "dft", "known_error": "In our tests on 54 crystals with direct gaps over 1.2 eV, it missed the refractive index measured below the gap by 3% on average, while Abbe numbers were about a quarter too high, and absorption near the edge was often only half the measured."}, "notes": ["The onsets share the error of HSE06's gap. In our tests on 19 crystals other than halides to which it gave over 6 eV, HSE06 missed the measured gap, mostly an edge of absorption, by 0.65 eV on average, and was usually too narrow.", "The remaining notes are on the crystal's structure and ground state.", "The gap in r²SCAN is typically 20 to 30% too narrow, by our tests."], "caution": "The crystal's structure or ground state is in some doubt; see the notes after the results.", "values": {"refractive_index_at_long_wavelengths": 1.54, "electronic_permittivity": 2.38, "refractive_index_at_589_nm": 1.56, "refractive_index_at_589_nm_by_polarisation": {"at 13° from c": 1.54, "along b": 1.56, "at 32° from a": 1.57}, "birefringence_at_long_wavelengths": 0.022, "birefringence_at_589_nm": 0.023, "abbe_number": 67, "onset_of_direct_absorption_at_1_per_μm_eV": 7.25, "onset_above_band_gap_eV": 0.49, "onset_of_direct_absorption_at_10_per_μm_eV": 7.39, "direct_absorption_at_589_nm_per_μm": 0, "efficiency_of_an_ideal_solar_cell_0.5_μm_thick_by_direct_absorption_percent": 0.0}, "structure": {"cell": {"a": 14.052, "b": 14.197, "c": 7.913, "beta": 108.89}, "sites": [["Ca", "4i", 0.251, 0, 0.9629], ["Zr", "4e", 0.25, 0.25, 0], ["H", "8j", 0.0367, 0.0541, 0.7745], ["H", "8j", 0.0363, 0.4455, 0.8167], ["Si", "8j", 0.0037, 0.2552, 0.301], ["Si", "8j", 0.1671, 0.1106, 0.2819], ["Si", "8j", 0.1834, 0.386, 0.3304], ["O", "4h", 0, 0.2385, 0.5], ["O", "4i", 0.0807, 0, 0.789], ["O", "4i", 0.1416, 0, 0.2906], ["O", "4i", 0.321, 0, 0.6929], ["O", "4i", 0.4209, 0, 0.1413], ["O", "8j", 0.0609, 0.1641, 0.252], ["O", "8j", 0.0692, 0.3507, 0.2997], ["O", "8j", 0.1042, 0.2667, 0.8421], ["O", "8j", 0.2111, 0.129, 0.1217], ["O", "8j", 0.2265, 0.3496, 0.1781], ["O", "8j", 0.2469, 0.1425, 0.4711]], "relaxed_in": "r²SCAN", "starting_structure": "a calculated one from the Materials Project"}, "ground_state": {"method": "r²SCAN", "program": "dft", "energy_above_hull_meV_per_atom": 8, "magnetic_order": "none"}, "notes_on_the_results": {"notes": ["Every transition is moved up by 1.18 eV, which makes the least direct gap 6.79 eV, as in HSE06. The band gap in HSE06 is 6.76 eV, and without phonons nothing is absorbed between the two.", "The transition across r²SCAN's least direct gap, at Γ, is forbidden or nearly so: its Kane energy 2|p|²/m is under 0.01 eV. The first transition at that point whose mean Kane energy is 1 eV or more lies 0.65 eV higher.", "Direct absorption that is under 1 per μm, but can still matter in a thick piece, begins at the least direct gap of 6.79 eV.", "Some polarisation reaches 1 per μm at 7.03 eV, and at 7.42 eV all of them do, a spread of 0.39 eV. The first polarisation lies nearly perpendicular to the ab plane and the last along b, 90° apart.", "Up to 14 eV, the mean ε₂, smoothed by 0.1 eV, has peaks of 2.1 at 7.9 eV and 2.7 at 11.8 eV.", "The remaining notes are on the crystal's structure and ground state.", "The crystal's relaxation moved far from the starting structure."]}, "run_times": {"this_property": ["HSE06 single point with band energies (58 atoms, 12 k-points, bands at 4 k-points): 56 s on 32 vCPUs (AMD EPYC).", "r²SCAN single point with independent-particle optics (58 atoms, 24 k-points, 12-point k-mesh for the optics, 347 bands, k·p interpolation between the k-points): 76 s on 16 vCPUs (AMD EPYC).", "r²SCAN single point with independent-particle optics (58 atoms, 24 k-points, 1 k-point for the optics, 134 empty bands): 29 s on 16 vCPUs (AMD EPYC).", "Together these used 58 vCPU-minutes."]}}